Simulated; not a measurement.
{"formula": "RuV3S6", "space_group": "P-1", "property": "band gap", "method": {"name": "HSE06, without phonons or spin–orbit coupling", "program": "dft", "known_error": "In our tests HSE06 and r²SCAN disagreed on which magnets are half-metals, as on Co₂MnSi and Co₂FeSi, and we have no test of one spin's gap against measurement."}, "notes": ["HSE06 exaggerates a metal's splitting of the spins, and can make a half-metal of one that really has no such gap, or no moments.", "The calculation keeps the crystal's symmetry, so it could miss a gap that needs orbitals or charges to order, or atoms to pair.", "The remaining notes are on the crystal's structure and ground state.", "Without a U, r²SCAN can turn an insulating sulfide or selenide with moments into a metal, as r²SCAN did GaV₄S₈ in our tests, though most such metals had no gap in HSE06 either.", "r²SCAN can give a metal moments that are too large, or that the real one lacks, and can choose the wrong order."], "caution": "The crystal's structure or ground state is in some doubt; see the notes after the results.", "values": {"band_gap_eV": 0.0, "gap_of_one_spin_eV": 1.46}, "structure": {"cell": {"a": 5.803, "b": 5.879, "c": 6.467, "alpha": 90.56, "beta": 116.33, "gamma": 119.56}, "sites": [["Ru", "1a", 0, 0, 0], ["V", "1g", 0, 0.5, 0.5], ["V", "2i", 0.3536, 0.1795, 0.5125], ["S", "2i", 0.16, 0.9113, 0.7461], ["S", "2i", 0.1596, 0.7493, 0.2458], ["S", "2i", 0.5009, 0.5884, 0.7566]], "relaxed_in": "r²SCAN", "starting_structure": "a calculated one from the Alexandria database"}, "ground_state": {"method": "r²SCAN", "program": "dft", "energy_above_hull_meV_per_atom": 87, "band_gap_eV": 0.0, "magnetic_order": "ferrimagnetic", "kind_of_order_is_decided_in_this_method": false}, "notes_on_the_results": {"notes": ["The bands touch, cross or nearly do, so any gap is under 0.05 eV.", "The band edges aren't followed once the gap has closed, so how far the bands overlap or have crossed is unknown.", "It is a half-metal in HSE06: the minority spin has a gap of 1.46 eV, with the Fermi level about 0.3 eV above the gap's lower edge.", "In r²SCAN it is a half-metal too.", "The remaining notes are on the crystal's structure and ground state.", "The magnetic order is undecided, since most of the net moment is that of V spins, alone or in chains or layers, on which the other spins' couplings largely cancel, and no order was obtained that differs only in that these alternate.", "In its magnetic order, a distortion shifts atoms by up to 0.08 Å, which is averaged out in the structure that is given."]}, "run_times": {"this_property": ["HSE06 single point with band energies, 5 runs (10 atoms, 100 k-points, spin-polarised): from 65 s (bands at 7 k-points) to 3.6 min (bands at 19 k-points) on 16 vCPUs, summing to 10 min.", "PBEsol+U single point, 6 runs (10 atoms, 3×3×3 k-mesh, spin-polarised): 8 to 23 s each on 4 vCPUs (Intel Xeon), summing to 80 s.", "PBEsol+U search for the lowest filling of the orbitals (10 atoms, 3×3×3 k-mesh, spin-polarised, light settings): 54 s on 4 vCPUs (Intel Xeon).", "Together these used 2.9 vCPU-hours."]}}